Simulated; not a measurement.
{"formula": "SrPd3In3", "space_group": "P6_3/m", "property": "plasma frequency and Fermi velocity", "method": {"name": "r²SCAN", "program": "The DFT code and BoltzTraP2 26.3.1", "known_error": "In our tests on 28 metals, its plasma frequencies missed the measured ones by 13% in the median and were mostly too high, most of all in the magnets Fe and FeSn, at 1.7 and 2.6 times the measured."}, "notes": ["BoltzTraP2 interpolated the bands from 585 irreducible k-points. The sums over the Fermi surface are at 300 K, without spin–orbit coupling. The plasma frequency is Drude's, unscreened. All electrons are taken to have one mean free path λ, which isn't calculated. Correlations that make electrons heavier are left out."], "values": {"plasma_frequency_eV": 3.66, "rms_fermi_velocity_1e5_m_per_s": 6.84, "resistivity_times_mean_free_path_1e-16_ohm_m2": 26.7, "lowest_plasma_frequency_eV": 2.39, "highest_plasma_frequency_eV": 5.37, "resistivity_times_mean_free_path_along_best_axis_1e-16_ohm_m2": 13.5, "resistivity_times_mean_free_path_along_worst_axis_1e-16_ohm_m2": 52.2}, "structure": {"cell": {"a": 9.074, "c": 4.524}, "sites": [["Sr", "2c", "1/3", "2/3", 0.25], ["Pd", "6h", 0.433, 0.0439, 0.25], ["In", "6h", 0.2992, 0.2498, 0.25]], "relaxed_in": "r²SCAN", "starting_structure": "a calculated one from the Alexandria database"}, "ground_state": {"method": "r²SCAN", "program": "dft", "energy_above_hull_meV_per_atom": 115, "magnetic_order": "none"}, "notes_on_the_results": {"notes": ["The plasma frequency is 2.39 eV in the ab plane and 5.37 along c, with a root mean square of 3.66. On their own k-mesh, these sums have 0.25 states per eV and atom at the Fermi level.", "The resistivity times λ is 52.2 × 10⁻¹⁶ Ω m² in the ab plane and 13.5 along c, with a harmonic mean of 26.7."]}, "run_times": {"this_property": ["r²SCAN single point with band energies, 7 runs (14 atoms, 225 k-points): from 14 s (bands at 30 k-points) to 74 s (bands at 585 k-points) on 16 vCPUs (Intel Xeon), summing to 4.1 min.", "BoltzTraP2, band interpolation and Boltzmann transport, 4 runs (14 atoms, 7 bands): from 3 s (30 irreducible k-points) to 4 s (585 irreducible k-points) on 4 vCPUs (AMD EPYC), summing to 14 s.", "Together these used 67 vCPU-minutes."]}}